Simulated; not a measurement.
{"what": "Decomposition of CH3NH2 in the gas", "formula": "CH5N", "about": "The first step by which one uncharged molecule falls into two, in the gas, which competes with atomic layer deposition. Routes of several steps, chains of radicals, reactions between molecules and those on surfaces weren't searched, and any of them can be far faster. The molecule is a precursor, a co-reactant or a possible by-product of a cycle that deposits a conductor, and may never have been made. Formulas show which atoms are joined, and no multiple bonds.", "method": {"program": "The DFT code, in Gaussian basis sets, with all electrons and scalar relativity (X2C), but for the values that are marked as in plane waves.", "search": "The learned potential OrbMol-v2 searched each species' shapes, conformers and spins. It also ranked the breaking of every bond outside a ring, and the usual eliminations, in which an atom or group moves through a ring of up to six to another that then leaves. It sought the saddles of up to six with low products. DFT followed the loss of each ligand from a metal, and what the potential found likeliest of the rest. Retro-ene steps, those that break two bonds of a ring, and most within one alkyl group weren't searched.", "structures": "The lowest few forms of each low spin, and the saddles, were relaxed in PBE0-D3(BJ), which also gave the harmonic vibrations. That used x2c-TZVPPall on C and H, and the energies' basis on other atoms.", "energies": "Single points on those structures, each with a search for lower electronic states, in x2c-TZVPPall (quadruple zeta from K on) with added diffuse functions, and with no counterpoise correction. Open shells are unrestricted, and so is a singlet where that lowers it. Each species has the spin that is lowest in ωB97M-V, which is the main method, and a saddle has the molecule's. ωB97M(2) is a double hybrid, which can fail badly for a partly filled d shell.", "CCSD(T)": "On restricted Hartree–Fock orbitals, in x2c-TZVPPall, plus MP2's change on going to x2c-QZVPPall with added diffuse functions. Hf to Hg instead have cc-pwCVTZ-PP and cc-pwCVQZ-PP, with core potentials. The valence is correlated, with any shells just under it. It isn't extrapolated to a complete basis.", "plane_waves": "Four functionals that are used on metals' surfaces are shown for comparison, and enter no rate. They are PAW single points on the same structures and spins, with 10 Å or more between periodic images, and cutoffs centred on 510 or 570 eV. RPBE has no dispersion, and optB88-vdW is close kin to rev-vdW-DF2, so their agreement shows little.", "thermal_terms": "An ideal gas of rigid rotors with unscaled harmonic vibrations, in one conformer. The entropy of modes under about 100 cm⁻¹ is damped by Grimme's formula. All the methods share these terms, and the spin–orbit shift.", "charges_and_bond_orders": "Intrinsic charges come from the DFT code's own form of intrinsic atomic orbitals, and bond orders are Wiberg–Mayer indices in similar orbitals.", "rates": "A channel with a saddle has transition-state theory's rate, with no tunnelling. One without is a rough ceiling, as no path was calculated: the equilibrium constant, times the rate at which its products would rejoin at every collision of hard spheres 5 Å across. That ceiling and kT/h cap every channel. A barrier to rejoining, a change of spin or the need to line up can make the real rate lower by powers of ten. Each is then slowed to 100 Pa of N2 by Lindemann and Hinshelwood's formula, with strong collisions and harmonic states. They're forward rates alone, and an error of 10 kJ/mol changes one 8-fold at 300 °C. The shared entropies' error can be tenfold too, and isn't in the spread."}, "check_against_measurements": "On 36 measured main-group bond enthalpies (nearly all to H, halogens or alkyls, and none of them to Ga or In), ωB97M-V is off by a mean of 10 kJ/mol (3.1%), and passes the marks that were set beforehand. A check on 9 measured activation energies (of β-hydride elimination from alkyls of B, Al and Ga, and of the decay of SiH4, Si2H6 and GeH4) missed its marks, as only 5 gave a saddle in PBE0. With ωB97M-V added for such saddles, 9 of the same cases give one, and ωB97M-V is off by a mean of 10 kJ/mol (6.3%), and most on Si2H6, whose saddle lies under its products. Its changes between like molecules are 83% off, and too few are clear for a verdict. Against 5 measured rates of silanes' and aluminium alkyls' eliminations at high pressure, the rates were off by a mean factor of 18.1 in ωB97M-V, 19.8 in PBE0-D3(BJ) and 86.0 in r²SCAN-D4. As free-energy barriers, in ωB97M-V, 8 differences between them of over 0.2 eV (0.68 on average) were 29% off, and 100% had the right sign. So ωB97M-V missed our pass mark (tenfold, with differences under 50% off and 85% right in sign). No transition metal's rate was checked, nor the slowing at low pressure.", "searched": {"starts_of_the_molecule": 24, "channels_ranked_by_the_learned_potential": 4, "saddles_sought": 1, "saddles_that_it_found": 1}, "channels": [{"reaction": "CH3NH2 → CH3 + NH2", "how": "a covalent bond breaks", "products_less_the_molecule": {"enthalpy_at_298_K_kJ_per_mol": {"ωB97M-V": 355.5, "PBE0-D3(BJ)": 347.7, "r²SCAN-D4": 321.4, "ωB97M(2)": 358.5, "CCSD(T)": 347.5}, "agreement": "They agree on its sign, and span 37 kJ/mol, or 10% of ωB97M-V's.", "the_same_in_plane_waves": {"rev-vdW-DF2": 356.5, "r²SCAN+rVV10": 323.4, "optB88-vdW": 345.5, "RPBE": 323.7}, "PBE0-D3(BJ)_entropy_at_298_K_and_1_bar_J_per_mol_K": 149}, "ceiling_on_the_forward_rate_at_300_°C": {"log10_per_s_in_100_Pa_of_N2": {"ωB97M-V": -16.6, "PBE0-D3(BJ)": -16.0, "r²SCAN-D4": -13.9, "ωB97M(2)": -16.8, "CCSD(T)": -15.9}, "in_ωB97M-V": {"at_high_pressure": {"log10_per_s": -14.4, "Arrhenius_energy_kJ_per_mol": 357, "log10_of_the_prefactor_per_s": 18.2}, "log10_of_the_share_of_10_Pa_of_this_reactant_that_this_step_alone_would_split_at_equilibrium": -10.2}}}, {"reaction": "CH3NH2 → CH2NH2 + H", "how": "a covalent bond breaks", "products_less_the_molecule": {"enthalpy_at_298_K_kJ_per_mol": {"ωB97M-V": 383.6, "PBE0-D3(BJ)": 370.0, "r²SCAN-D4": 365.3, "ωB97M(2)": 387.5, "CCSD(T)": 388.0}, "agreement": "They agree on its sign, and span 23 kJ/mol, or 6% of ωB97M-V's.", "the_same_in_plane_waves": {"rev-vdW-DF2": 377.3, "r²SCAN+rVV10": 365.3, "optB88-vdW": 374.4, "RPBE": 358.3}, "PBE0-D3(BJ)_entropy_at_298_K_and_1_bar_J_per_mol_K": 117}, "ceiling_on_the_forward_rate_at_300_°C": {"log10_per_s_in_100_Pa_of_N2": {"ωB97M-V": -19.1, "PBE0-D3(BJ)": -18.0, "r²SCAN-D4": -17.6, "ωB97M(2)": -19.4, "CCSD(T)": -19.4}, "in_ωB97M-V": {"at_high_pressure": {"log10_per_s": -18.1, "Arrhenius_energy_kJ_per_mol": 387, "log10_of_the_prefactor_per_s": 17.2}, "log10_of_the_share_of_10_Pa_of_this_reactant_that_this_step_alone_would_split_at_equilibrium": -12.3}}}, {"reaction": "CH3NH2 → CH2NH + H2", "how": "H moves from C to H through a ring of 4 atoms, and the bond between that H and N breaks", "products_less_the_molecule": {"enthalpy_at_298_K_kJ_per_mol": {"ωB97M-V": 115.7, "PBE0-D3(BJ)": 130.2, "r²SCAN-D4": 117.8, "ωB97M(2)": 115.3, "CCSD(T)": 109.0}, "agreement": "They agree on its sign, and span 21 kJ/mol, or 18% of ωB97M-V's.", "the_same_in_plane_waves": {"rev-vdW-DF2": 102.0, "r²SCAN+rVV10": 118.4, "optB88-vdW": 97.1, "RPBE": 95.3}, "PBE0-D3(BJ)_entropy_at_298_K_and_1_bar_J_per_mol_K": 117}, "saddle": {"notes": "It's the lowest of 16 tries with the learned potential, refined in PBE0-D3(BJ). It was followed downhill to both sides in PBE0-D3(BJ).", "over_the_molecule": {"enthalpy_at_298_K_kJ_per_mol": {"ωB97M-V": 433.7, "PBE0-D3(BJ)": 418.6, "r²SCAN-D4": 407.7, "ωB97M(2)": 438.5, "CCSD(T)": 432.4}, "agreement": "They agree on its sign, and span 31 kJ/mol, or 7% of ωB97M-V's.", "the_same_in_plane_waves": {"rev-vdW-DF2": 391.2, "r²SCAN+rVV10": 407.0, "optB88-vdW": 396.7, "RPBE": 389.1}, "PBE0-D3(BJ)_entropy_at_298_K_and_1_bar_J_per_mol_K": 1}, "in_PBE0-D3(BJ)": {"imaginary_wavenumber_cm⁻¹": 2140, "breaking": [{"bond": "C–H", "length_Å": 1.494, "PBE0_order": 0.35}, {"bond": "N–H", "length_Å": 1.488, "PBE0_order": 0.16}], "forming": [{"bond": "H–H", "length_Å": 1.044, "PBE0_order": 0.22}], "atoms_Å": "C 0.000 0.000 0.000; H 1.061 -0.038 0.243; H -0.391 0.106 1.438; H -0.452 -0.990 -0.116; N -0.401 1.102 -0.730; H -1.340 0.931 -1.079; H -0.588 0.840 0.723"}}, "forward_rate_at_300_°C": {"log10_per_s_in_100_Pa_of_N2": {"ωB97M-V": -26.4, "PBE0-D3(BJ)": -25.0, "r²SCAN-D4": -24.0, "ωB97M(2)": -26.8, "CCSD(T)": -26.3}, "in_ωB97M-V": {"at_high_pressure": {"log10_per_s": -26.4, "Arrhenius_energy_kJ_per_mol": 438, "log10_of_the_prefactor_per_s": 13.5}, "log10_of_the_share_of_10_Pa_of_this_reactant_that_this_step_alone_would_split_at_equilibrium": -0.3}}}], "these_channels_together": {"conditions": "10 Pa of the vapour in 100 Pa of N2. In ωB97M-V at 300 °C the fastest is CH3NH2 → CH3 + NH2, which has only a ceiling. It's for single molecules, with no oligomer counted.", "fastest_of_them_at_300_°C": "the same in every method", "log10_of_the_ceiling_on_the_forward_rate_per_s": {"100 °C": {"ωB97M-V": -33.3, "PBE0-D3(BJ)": -32.4, "r²SCAN-D4": -29.0, "ωB97M(2)": -33.7, "CCSD(T)": -32.3}, "200 °C": {"ωB97M-V": -23.1, "PBE0-D3(BJ)": -22.4, "r²SCAN-D4": -19.8, "ωB97M(2)": -23.5, "CCSD(T)": -22.4}, "300 °C": {"ωB97M-V": -16.6, "PBE0-D3(BJ)": -16.0, "r²SCAN-D4": -13.9, "ωB97M(2)": -16.8, "CCSD(T)": -15.9}, "400 °C": {"ωB97M-V": -12.0, "PBE0-D3(BJ)": -11.5, "r²SCAN-D4": -9.8, "ωB97M(2)": -12.2, "CCSD(T)": -11.5}}, "spread_across_methods_in_powers_of_ten": {"100 °C": 4.8, "200 °C": 3.7, "300 °C": 2.9, "400 °C": 2.4}, "°C_at_which_the_ceiling_on_the_forward_rate_reaches_0.01_per_s": {"ωB97M-V": "over 800", "PBE0-D3(BJ)": "over 800", "r²SCAN-D4": 745, "ωB97M(2)": "over 800", "CCSD(T)": "over 800"}, "°C_at_which_CH3NH2 → CH3 + NH2_alone_would_split_1%_of_10_Pa_of_its_reactant_at_equilibrium": {"ωB97M-V": "over 800", "PBE0-D3(BJ)": "over 800", "r²SCAN-D4": 770, "ωB97M(2)": "over 800", "CCSD(T)": "over 800"}}, "species": [{"species": "CH3NH2", "spin_in_ωB97M-V": "singlet", "in_PBE0-D3(BJ)": {"bond_lengths_Å": {"C–H": [1.09, 1.1], "C–N": [1.45], "N–H": [1.01]}, "dipole_moment_D": 1.29, "highest_filled_level_eV": -6.86, "orbital_gap_eV": 6.68, "zero_point_energy_kJ_per_mol": 168.6, "entropy_at_298_K_J_per_mol_K": 241, "atoms_Å": "C 0.000 0.000 0.000; H 1.076 0.137 0.119; H -0.432 -0.149 0.999; H -0.143 -0.922 -0.567; N -0.548 1.117 -0.752; H -1.544 1.007 -0.885; H -0.416 1.985 -0.251"}}, {"species": "CH3", "spin_in_ωB97M-V": "doublet", "in_PBE0-D3(BJ)": {"bond_lengths_Å": {"C–H": [1.08]}, "atoms_Å": "C 0.000 0.000 0.000; H 0.208 0.568 0.894; H -0.318 -1.029 0.076; H 0.110 0.460 -0.970"}}, {"species": "NH2", "spin_in_ωB97M-V": "doublet", "in_PBE0-D3(BJ)": {"bond_lengths_Å": {"N–H": [1.03]}, "atoms_Å": "N 0.000 0.000 0.000; H 0.646 0.150 -0.782; H -0.129 -1.017 0.002"}}, {"species": "CH2NH2", "spin_in_ωB97M-V": "doublet", "in_PBE0-D3(BJ)": {"bond_lengths_Å": {"C–H": [1.08], "C–N": [1.39], "N–H": [1.01]}, "atoms_Å": "C 0.000 0.000 0.000; H 0.101 -1.037 0.288; H -0.968 0.472 0.088; N 1.110 0.810 0.179; H 1.041 1.735 -0.213; H 1.998 0.386 -0.035"}}, {"species": "H", "spin_in_ωB97M-V": "doublet"}, {"species": "CH2NH", "spin_in_ωB97M-V": "singlet", "in_PBE0-D3(BJ)": {"bond_lengths_Å": {"C–H": [1.09], "C–N": [1.26], "N–H": [1.02]}, "atoms_Å": "C 0.000 0.000 0.000; H 0.101 -1.061 0.230; H -1.002 0.346 -0.276; N 1.021 0.737 0.068; H 0.791 1.702 -0.169"}}, {"species": "H2", "spin_in_ωB97M-V": "singlet", "in_PBE0-D3(BJ)": {"bond_lengths_Å": {"H–H": [0.74]}, "atoms_Å": "H 0.000 0.000 0.000; H -0.017 0.678 -0.309"}}], "relaxed_again_in_plane_waves": {"method": "From the same search, relaxed in rev-vdW-DF2 with the spin held, and with vibrations by finite differences. Its entropy is harmonic, at 1 bar, with softer modes raised to 50 cm⁻¹.", "species": [{"species": "CH3NH2", "in_rev-vdW-DF2": {"spin": "singlet", "entropy_at_298_K_J_per_mol_K": 241, "wavenumbers_cm⁻¹_(imaginary_as_negative)": "293 803 948 1034 1134 1306 1410 1448 1469 1611 2878 2976 3014 3392 3469"}}]}, "run_times": ["search over shapes, conformers and spins, with the learned potential OrbMol-v2, 6 runs (2 to 7 atoms): 10 to 18 s each on 4 vCPUs (AMD EPYC, Intel Xeon).", "rev-vdW-DF2 relaxations and vibrations in plane waves, in the DFT code (7 atoms): 227 s on 8 vCPUs (AMD EPYC).", "single points in four functionals in plane waves, in the DFT code, 9 runs (1 to 7 atoms): 43 to 102 s each on 8 vCPUs (AMD EPYC).", "PBE0-D3(BJ) relaxations and vibrations, in the DFT code, 7 runs (1 to 7 atoms): 3 to 32 s each on 4 vCPUs (AMD EPYC).", "single points in four functionals, with PBE0's charges and bond orders, in the DFT code, 8 runs (1 to 7 atoms): 4 to 26 s each on 4 vCPUs (AMD EPYC).", "survey of the ways to fall apart, with the learned potential OrbMol-v2 (7 atoms): 24 s on 4 vCPUs (AMD EPYC).", "CCSD(T) in a triple-zeta basis, and MP2 in a quadruple-zeta one, in the DFT code, 8 runs (1 to 7 atoms): 2 to 14 s each on 4 vCPUs (AMD EPYC).", "search for a saddle point, with the learned potential OrbMol-v2 (7 atoms): 53 s on 4 vCPUs (AMD EPYC).", "PBE0-D3(BJ) saddle search and vibrations, in the DFT code (7 atoms): 53 s on 4 vCPUs (AMD EPYC)."]}